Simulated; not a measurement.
{"formula": "MnFe4", "space_group": "Fmmm", "property": "altermagnetism and spin splitting", "method": {"name": "r²SCAN", "program": "dft", "known_error": "Its classing of a given order agreed with a second analysis for all 137 antiferromagnets in our tests, so it is as sure as the calculated order and structure."}, "notes": ["These values belong to the calculated collinear order, which may well not be the real one, and another order would have others.", "The remaining notes are on the crystal's structure and ground state.", "r²SCAN puts the magnetic metals Cr, Fe and Co too low in energy beside many of their compounds, so one that has been made can seem unstable, most of all where that element is among its competing phases.", "r²SCAN can give a metal moments that are too large, or that the real one lacks, and can choose the wrong order."], "values": {"is_altermagnet": false, "largest_spin_moment_within_a_sphere_μB": 3.25}, "structure": {"cell": {"a": 2.98, "b": 4.047, "c": 20.065}, "sites": [["Mn", "4a", 0, 0, 0], ["Fe", "8i", 0, 0, 0.2004], ["Fe", "8i", 0, 0, 0.3979]], "relaxed_in": "r²SCAN", "starting_structure": "a calculated one from the Materials Project"}, "ground_state": {"method": "r²SCAN", "program": "dft", "energy_above_hull_meV_per_atom": 86, "magnetic_order": "antiferromagnetic"}, "notes_on_the_results": {"notes": ["In the calculated order, spins are parallel out to 2.51 Å, and opposed in half of the Fe2–Mn pairs at 2.53 Å and in none of the Fe1–Fe2 pairs at 2.83 Å. An element's sites are numbered as they come in the structure. The real crystal's pattern can be another.", "It isn't an altermagnet, since a translation takes one spin's atoms to the other's, which makes the two spins' bands the same at every k-point. None of the orders that were searched is one."]}}